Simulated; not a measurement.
{"formula": "NaNb3O8", "space_group": "Ibam", "property": "band gap under pressure", "method": {"name": "r²SCAN, from cells of slightly less and more volume with the shape and atoms relaxed, at 0 K", "program": "dft", "known_error": "In our tests of r²SCAN on nine mostly stiff crystals without moments, the gap's dE/d ln V was on average 1.0 eV from the measured one and its dE/dP 7 meV per GPa, though a soft crystal's error per GPa can be many times that."}, "notes": ["The remaining notes are on the crystal's structure and ground state.", "A real form can lie above another if it is made at high pressure or temperature. DFT can also misrank two forms, as r²SCAN puts rutile above anatase, and hcp Co above bcc.", "The gap in r²SCAN is typically 20 to 30% too narrow, by our tests."], "caution": "Some of these results are doubtful; see the notes after them.", "values": {"gap_slope_with_pressure_meV_per_GPa": 2.8, "gap_slope_with_log_volume_eV": -0.52, "least_direct_gap_slope_with_log_volume_eV": -0.89, "hydrostatic_bulk_modulus_GPa": 187}, "structure": {"cell": {"a": 7.35, "b": 10.272, "c": 7.089}, "sites": [["Na", "4a", 0, 0, 0.25], ["Nb", "4b", 0.5, 0, 0.25], ["Nb", "8j", 0.2467, 0.2371, 0], ["O", "8j", 0.0183, 0.1653, 0], ["O", "8j", 0.1038, 0.5789, 0], ["O", "16k", 0.1992, 0.3619, 0.1995]], "relaxed_in": "r²SCAN", "starting_structure": "a measured one from the Crystallography Open Database"}, "ground_state": {"method": "r²SCAN", "program": "dft", "energy_above_hull_meV_per_atom": 13, "band_gap_eV": 2.77, "magnetic_order": "none"}, "notes_on_the_results": {"notes": ["With 2% less and more volume (steps of 0.02 in ln V), and the shape and atoms relaxed, the pressure changes by +3.94 and −3.53 GPa, which is a bulk modulus of 187 GPa. Each 1% of volume changes a by 0.46%, b by 0.24% and c by 0.30%.", "The r²SCAN gap changes by +11 meV when squeezed and by −10 meV when stretched, so dE/d ln V is −0.52 eV and dE/dP is 2.8 meV per GPa.", "The least direct gap changes by +19 meV when squeezed and by −17 meV when stretched, so its dE/d ln V is −0.89 eV and its dE/dP is 4.8 meV per GPa.", "A slope of under 1 eV in the volume is within the method's error, so even its sign is unsure.", "The remaining notes are on the crystal's structure and ground state.", "The crystal lies 13 meV per atom above another structure of this formula, one built by analogy with a form of LiNb₃O₈, in space group P2_1/c."]}, "run_times": {"this_property": ["r²SCAN relaxation in a fixed cell, 8 runs (24 atoms, 144 k-points): from 13 s (3 steps) to 25 s (6 steps) on 16 vCPUs (AMD EPYC), summing to 2.1 min.", "r²SCAN single point with band energies, 3 runs (24 atoms): from 7 s (48 k-points, bands at 40 k-points) to 11 s (45 k-points, bands at 41 k-points) on 16 vCPUs (AMD EPYC), summing to 26 s.", "Together these used 41 vCPU-minutes."]}}